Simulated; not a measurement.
{"formula": "NaCaAs", "space_group": "F-43m", "property": "Bader charges", "method": {"name": "r²SCAN+rVV10, with Bader's analysis of the density", "program": "our DFT code", "known_error": "In our tests on over 100 crystals, our DFT code's and VASP's mean charges of an element differed by 0.01 e in the median, and by about 0.3 e at most, in perchlorates, where our DFT code's match a calculation with all the electrons."}, "notes": ["A Bader charge is not an oxidation state: in a salt it's usually smaller, and in an alloy it also counts how the atoms share the space.", "Our own script averages the atoms' charges, and gives any maximum of the density on a bond between two like atoms of a non-metal or metalloid to those atoms.", "The remaining notes are on the crystal's structure and ground state.", "The gap in r²SCAN+rVV10 is typically 20 to 30% too narrow, by our tests."], "caution": "The crystal's structure or ground state is in some doubt; see the notes after the results.", "values": {"mean_charges_e": {"Na": 0.78, "Ca": 1.4, "As": -2.19}, "mean_basin_volumes_Å3": {"Na": 10.2, "Ca": 16.8, "As": 54.9}}, "structure": {"cell": {"a": 6.892}, "sites": [["Na", "4a", 0, 0, 0], ["Ca", "4b", 0.5, 0.5, 0.5], ["As", "4c", 0.25, 0.25, 0.25]], "relaxed_in": "r²SCAN+rVV10", "starting_structure": "a calculated one from the Materials Project"}, "ground_state": {"method": "r²SCAN+rVV10", "program": "our DFT code", "energy_above_hull_meV_per_atom": 8, "magnetic_order": "none"}, "notes_on_the_results": {"notes": ["The remaining notes are on the crystal's structure and ground state.", "The crystal lies 8 meV per atom above another structure of this formula, one from our own calculations in space group Pnma."]}, "run_times": {"this_property": ["Our DFT code, r²SCAN+rVV10 single point with Bader charges (3 atoms, 8×8×8 k-mesh): 4 s on 4 vCPUs (AMD EPYC)."]}}